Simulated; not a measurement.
{"formula": "Na3LaCe2Se6", "space_group": "C2/m", "property": "magnetic ordering temperature, exchange couplings and magnons", "method": {"name": "r²SCAN+rVV10 fit to collinear orders' energies, with a classical Monte Carlo", "program": "The DFT code and UppASD 6.0.2", "known_error": "Our tests had too few crystals with such spins to give its error."}, "notes": ["These values belong to the calculated collinear order, which may well not be the real one, and another order would have others.", "The couplings are from the energies of collinear orders, with the relaxed crystal held. 19 runs were made, in cells of up to 24 atoms. The k-meshes have 18 to 30 points.", "The Curie–Weiss temperature is much rougher than an ordering temperature, and can have the wrong sign where couplings compete.", "With the same couplings, quantum spins S would have mean-field and Curie–Weiss temperatures (S + 1)/S times as large as these classical ones.", "The remaining notes are on the crystal's structure and ground state.", "r²SCAN leaves the 4f electron of trivalent Ce at the Fermi level, which can make an insulator a metal. A partly filled 4f shell has several states in r²SCAN, and a calculation can end in one that is up to 0.1 eV per atom above the lowest.", "r²SCAN+rVV10 can choose the wrong magnetic order, or give one to a crystal that really has none."], "caution": "Some of these results are doubtful; see the notes after them.", "values": {"neel_temperature_K": null}, "structure": {"cell": {"a": 7.479, "b": 12.954, "c": 7.28, "beta": 110.03}, "sites": [["Na", "2a", 0, 0, 0], ["Na", "4g", 0, 0.3332, 0], ["La", "2d", 0, 0.5, 0.5], ["Ce", "4h", 0, 0.1667, 0.5], ["Se", "4i", 0.2444, 0, 0.7413], ["Se", "8j", 0.2483, 0.332, 0.7407]], "relaxed_in": "r²SCAN+rVV10", "starting_structure": "a calculated one from the Alexandria database"}, "ground_state": {"method": "r²SCAN+rVV10", "program": "dft", "energy_above_hull_meV_per_atom": 0, "magnetic_order": "antiferromagnetic", "kind_of_order_is_decided_in_this_method": false}, "notes_on_the_results": {"notes": ["Those differ slightly, which adds to the error of any difference between the runs, and can by itself fail a check.", "Because of the f moments of Ce, none of the figures below is given as a value.", "They are fitted to E = −Σ J e·e over pairs of unit vectors, so a positive J favours parallel spins. There are 9 couplings, out to 8.6 Å, which take in those of longer bonds. The fit has no separate term for one bond within that reach, at 8.64 Å, so its coupling is either missing or taken in by others. The fit misses the energies by 0.01 meV per spin, where those energies span 0.41 meV per spin. The spins are Ce 1.0 μB, by the orders' net moments. Spin–orbit coupling is left out, and the functional describes the f moments of Ce badly, so what follows may be far from the truth.", "The chief couplings in meV, each with the first atom's number of such neighbours and how their spins lie: Ce–Ce −0.11 (2 at 4.32 Å, opposed), −0.10 (1 at 4.32 Å, opposed), +0.01 (4 at 7.28 Å, half opposed), +0.04 (6 at 7.48 Å, parallel), −0.01 (4 at 8.46 Å, half opposed), −0.06 (1 at 8.64 Å, opposed).", "All of one atom's couplings add up to: Ce +0.64 meV. In such a sum each counts as positive where it favours this order. In the model, parallel spins lie 0.39 meV per spin above this order, with the structure held.", "In the model this order is stable against every small turn, so no spiral, canting or other order lies lower.", "In a classical Monte Carlo (UppASD) it orders at 1.6 K, against 2.5 K in mean field. The Curie–Weiss temperature is −0.54 K for these classical spins.", "Magnons, by UppASD's linear spin-wave theory without anisotropy: their band is 1.6 meV wide, and long waves travel at 0.71 km/s in the fastest direction and 0.11 in the slowest.", "The remaining notes are on the crystal's structure and ground state.", "The magnetic order is undecided, since the lowest states are too close to rank with confidence.", "The gap depends on the order: in r²SCAN+rVV10 and on the same k-points, another state, with a net moment of 2.0 μB per formula unit, has a gap that is 0.11 eV narrower.", "Beside the open 4f shell of trivalent Ce, the gap in r²SCAN+rVV10 usually opens at the 4f levels, and one of this size was typically a third of HSE06's in our tests."]}, "run_times": {"this_property": ["r²SCAN+rVV10 single point, 2 runs (12 atoms, 30 k-points, spin-polarised): 1.9 to 2.6 min each on 4 vCPUs (Intel Xeon).", "r²SCAN+rVV10 single point, 9 runs (24 atoms, spin-polarised): from 44 s (18 k-points) to 2.0 min (20 k-points) on 16 vCPUs (Intel Xeon), summing to 11 min.", "r²SCAN+rVV10 single point, 8 runs (24 atoms, 18 k-points, spin-polarised): 14 to 72 s each on 16 vCPUs, summing to 4.5 min.", "UppASD, classical Heisenberg Monte Carlo temperature scan with the model's ground state and spin waves (2 spins and 18 couplings per cell, supercells of some thousands of spins): 15 s on 16 vCPUs (Intel Xeon).", "Together these used 4.5 vCPU-hours."]}}